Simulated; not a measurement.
{"series": "on α-cristobalite SiO₂(101) with 4.9 single silanols per nm²: first Si(NMe₂)₄ binds at O–H and loses NMe₂ as HNMe₂; and in this step HY replaces the grafted group's NMe₂ with Y, releasing HNMe₂", "what_changes": "the molecule HY", "about": "These values are gathered from the members' own records, and the series may have further members that aren't given here. A pair of members is compared in the methods that have both. The methods disagree on it if two put it in opposite orders, each by more than any stated margin, and it's otherwise too close to tell if one is within that margin. Signs are counted likewise. A percentage is null where the mean size is within the margin. Agreement between methods doesn't show that they're right.", "quantities": [{"quantity": "the barrier from the lowest earlier minimum on the surface to the saddle, in eV", "methods_and_checks": ["Plane-wave PAW DFT on slabs in VASP 6.6.1, with no zero-point terms. A learned potential proposed the structures, r²SCAN+rVV10 converged them, and any other method is a single point on those. This sort of step missed our check against measurements. Against 4 measured apparent activation energies, of silanes with silica's OH and of water with Al–CH₃, with zero-point terms added, r²SCAN+rVV10 was off by 0.27 eV on average (31% of their mean size), and too low in 2. On the same structures the error was 0.26 eV (30%) in HSE06-D3(BJ), 0.28 eV (33%) in rev-vdW-DF2, 0.48 eV (56%) in RPBE. Of 5 differences over 0.3 eV between those cases, r²SCAN+rVV10 had the right sign in 3, and was off by 0.45 eV (55%) on average. One reference was measured in supercritical CO₂, and one is our slope through two measured rates. No barrier of a metal precursor, or on a nitride, was checked. As a rough test of energies, one molecule's ligand exchanges in r²SCAN+rVV10 released this share of a whole cycle's measured heat, which includes the film's condensation: 72% for Al₂O₃. These checks, and any counts of repeated searches, are from calculations in our DFT code, another code. On our DFT code's structures for 81 cases, VASP's barriers and energies differed from that code's by a mean 0.016 eV in r²SCAN+rVV10 (1.4% of their mean size), by 0.009 eV or less in HSE06-D3(BJ) and RPBE (under 1%), and by 0.031 eV in rev-vdW-DF2 (3%). In the 38 quickest of 64 cases that were repeated whole, r²SCAN+rVV10's values differed by a median 0.013 eV (1%). But three of those searches ended with another path or site, and had values up to fourfold, or 1.5 eV, apart. RPBE has no dispersion term, so can put a state that dispersion binds, as it does a large adsorbed molecule, far too high. The methods' agreement is therefore also counted without it. A value “on a cluster” is a hybrid's on the slab, corrected to the named method on a cluster that is cut from it, and so isn't independent of that hybrid's."], "members": [{"member": "H₂O", "r²SCAN+rVV10": 1.12, "CCSD(T) on a cluster": 1.33, "HSE06-D3(BJ)": 1.31, "rev-vdW-DF2": 1.12, "RPBE": 1.39, "ωB97M-V on a cluster": 1.29}, {"member": "NH₃", "note": "Its own record lists a doubt.", "r²SCAN+rVV10": 1.41, "CCSD(T) on a cluster": 1.5, "HSE06-D3(BJ)": 1.55, "rev-vdW-DF2": 1.39, "RPBE": 1.81, "ωB97M-V on a cluster": 1.49}], "agreement": {"margin": 0.03, "all methods but CCSD(T) on a cluster and RPBE and ωB97M-V on a cluster": {"on_each_member's_sign": {"agree": 2, "disagree": 0}, "on_each_pair's_order": {"agree": 1, "disagree": 0}}, "all methods": {"on_each_member's_sign": {"agree": 2, "disagree": 0}, "on_each_pair's_order": {"agree": 1, "disagree": 0}}, "HSE06-D3(BJ) against r²SCAN+rVV10": {"on_each_member's_sign": {"agree": 2, "disagree": 0}, "on_each_pair's_order": {"agree": 1, "disagree": 0}, "mean_difference": 0.165, "mean_absolute_difference_as_percent_of_the_mean_size": 13.0, "mean_absolute_difference_in_changes_between_members_as_percent_of_their_mean_size": 17.2}, "rev-vdW-DF2 against r²SCAN+rVV10": {"on_each_member's_sign": {"agree": 2, "disagree": 0}, "on_each_pair's_order": {"agree": 1, "disagree": 0}, "mean_difference": -0.01, "mean_absolute_difference_as_percent_of_the_mean_size": 0.8, "mean_absolute_difference_in_changes_between_members_as_percent_of_their_mean_size": 6.9}, "CCSD(T) on a cluster against r²SCAN+rVV10": {"on_each_member's_sign": {"agree": 2, "disagree": 0}, "on_each_pair's_order": {"agree": 1, "disagree": 0}, "mean_difference": 0.15, "mean_absolute_difference_as_percent_of_the_mean_size": 11.9, "mean_absolute_difference_in_changes_between_members_as_percent_of_their_mean_size": 41.4}, "RPBE against r²SCAN+rVV10": {"on_each_member's_sign": {"agree": 2, "disagree": 0}, "on_each_pair's_order": {"agree": 1, "disagree": 0}, "mean_difference": 0.335, "mean_absolute_difference_as_percent_of_the_mean_size": 26.5, "mean_absolute_difference_in_changes_between_members_as_percent_of_their_mean_size": 44.8}, "ωB97M-V on a cluster against r²SCAN+rVV10": {"on_each_member's_sign": {"agree": 2, "disagree": 0}, "on_each_pair's_order": {"agree": 1, "disagree": 0}, "mean_difference": 0.125, "mean_absolute_difference_as_percent_of_the_mean_size": 9.9, "mean_absolute_difference_in_changes_between_members_as_percent_of_their_mean_size": 31.0}}}, {"quantity": "the largest rise on the whole way from the reactants to the products, any desorption included, in eV", "methods_and_checks": ["Plane-wave PAW DFT on slabs in VASP 6.6.1, with no zero-point terms. A learned potential proposed the structures, r²SCAN+rVV10 converged them, and any other method is a single point on those. This sort of step missed our check against measurements. Against 4 measured apparent activation energies, of silanes with silica's OH and of water with Al–CH₃, with zero-point terms added, r²SCAN+rVV10 was off by 0.27 eV on average (31% of their mean size), and too low in 2. On the same structures the error was 0.26 eV (30%) in HSE06-D3(BJ), 0.28 eV (33%) in rev-vdW-DF2, 0.48 eV (56%) in RPBE. Of 5 differences over 0.3 eV between those cases, r²SCAN+rVV10 had the right sign in 3, and was off by 0.45 eV (55%) on average. One reference was measured in supercritical CO₂, and one is our slope through two measured rates. No barrier of a metal precursor, or on a nitride, was checked. As a rough test of energies, one molecule's ligand exchanges in r²SCAN+rVV10 released this share of a whole cycle's measured heat, which includes the film's condensation: 72% for Al₂O₃. These checks, and any counts of repeated searches, are from calculations in our DFT code, another code. On our DFT code's structures for 81 cases, VASP's barriers and energies differed from that code's by a mean 0.016 eV in r²SCAN+rVV10 (1.4% of their mean size), by 0.009 eV or less in HSE06-D3(BJ) and RPBE (under 1%), and by 0.031 eV in rev-vdW-DF2 (3%). In the 38 quickest of 64 cases that were repeated whole, r²SCAN+rVV10's values differed by a median 0.013 eV (1%). But three of those searches ended with another path or site, and had values up to fourfold, or 1.5 eV, apart. RPBE has no dispersion term, so can put a state that dispersion binds, as it does a large adsorbed molecule, far too high. The methods' agreement is therefore also counted without it. A value “on a cluster” is a hybrid's on the slab, corrected to the named method on a cluster that is cut from it, and so isn't independent of that hybrid's."], "members": [{"member": "H₂O", "r²SCAN+rVV10": 1.12, "CCSD(T) on a cluster": 1.33, "HSE06-D3(BJ)": 1.31, "rev-vdW-DF2": 1.12, "RPBE": 1.39, "ωB97M-V on a cluster": 1.29}, {"member": "NH₃", "note": "Its own record lists a doubt.", "r²SCAN+rVV10": 1.41, "CCSD(T) on a cluster": 1.5, "HSE06-D3(BJ)": 1.55, "rev-vdW-DF2": 1.39, "RPBE": 1.81, "ωB97M-V on a cluster": 1.49}], "agreement": {"margin": 0.03, "all methods but CCSD(T) on a cluster and RPBE and ωB97M-V on a cluster": {"on_each_member's_sign": {"agree": 2, "disagree": 0}, "on_each_pair's_order": {"agree": 1, "disagree": 0}}, "all methods": {"on_each_member's_sign": {"agree": 2, "disagree": 0}, "on_each_pair's_order": {"agree": 1, "disagree": 0}}, "HSE06-D3(BJ) against r²SCAN+rVV10": {"on_each_member's_sign": {"agree": 2, "disagree": 0}, "on_each_pair's_order": {"agree": 1, "disagree": 0}, "mean_difference": 0.165, "mean_absolute_difference_as_percent_of_the_mean_size": 13.0, "mean_absolute_difference_in_changes_between_members_as_percent_of_their_mean_size": 17.2}, "rev-vdW-DF2 against r²SCAN+rVV10": {"on_each_member's_sign": {"agree": 2, "disagree": 0}, "on_each_pair's_order": {"agree": 1, "disagree": 0}, "mean_difference": -0.01, "mean_absolute_difference_as_percent_of_the_mean_size": 0.8, "mean_absolute_difference_in_changes_between_members_as_percent_of_their_mean_size": 6.9}, "CCSD(T) on a cluster against r²SCAN+rVV10": {"on_each_member's_sign": {"agree": 2, "disagree": 0}, "on_each_pair's_order": {"agree": 1, "disagree": 0}, "mean_difference": 0.15, "mean_absolute_difference_as_percent_of_the_mean_size": 11.9, "mean_absolute_difference_in_changes_between_members_as_percent_of_their_mean_size": 41.4}, "RPBE against r²SCAN+rVV10": {"on_each_member's_sign": {"agree": 2, "disagree": 0}, "on_each_pair's_order": {"agree": 1, "disagree": 0}, "mean_difference": 0.335, "mean_absolute_difference_as_percent_of_the_mean_size": 26.5, "mean_absolute_difference_in_changes_between_members_as_percent_of_their_mean_size": 44.8}, "ωB97M-V on a cluster against r²SCAN+rVV10": {"on_each_member's_sign": {"agree": 2, "disagree": 0}, "on_each_pair's_order": {"agree": 1, "disagree": 0}, "mean_difference": 0.125, "mean_absolute_difference_as_percent_of_the_mean_size": 9.9, "mean_absolute_difference_in_changes_between_members_as_percent_of_their_mean_size": 31.0}}}, {"quantity": "the saddle's energy from the gas, in eV", "methods_and_checks": ["Plane-wave PAW DFT on slabs in VASP 6.6.1, with no zero-point terms. A learned potential proposed the structures, r²SCAN+rVV10 converged them, and any other method is a single point on those. This sort of step missed our check against measurements. Against 4 measured apparent activation energies, of silanes with silica's OH and of water with Al–CH₃, with zero-point terms added, r²SCAN+rVV10 was off by 0.27 eV on average (31% of their mean size), and too low in 2. On the same structures the error was 0.26 eV (30%) in HSE06-D3(BJ), 0.28 eV (33%) in rev-vdW-DF2, 0.48 eV (56%) in RPBE. Of 5 differences over 0.3 eV between those cases, r²SCAN+rVV10 had the right sign in 3, and was off by 0.45 eV (55%) on average. One reference was measured in supercritical CO₂, and one is our slope through two measured rates. No barrier of a metal precursor, or on a nitride, was checked. As a rough test of energies, one molecule's ligand exchanges in r²SCAN+rVV10 released this share of a whole cycle's measured heat, which includes the film's condensation: 72% for Al₂O₃. These checks, and any counts of repeated searches, are from calculations in our DFT code, another code. On our DFT code's structures for 81 cases, VASP's barriers and energies differed from that code's by a mean 0.016 eV in r²SCAN+rVV10 (1.4% of their mean size), by 0.009 eV or less in HSE06-D3(BJ) and RPBE (under 1%), and by 0.031 eV in rev-vdW-DF2 (3%). In the 38 quickest of 64 cases that were repeated whole, r²SCAN+rVV10's values differed by a median 0.013 eV (1%). But three of those searches ended with another path or site, and had values up to fourfold, or 1.5 eV, apart. RPBE has no dispersion term, so can put a state that dispersion binds, as it does a large adsorbed molecule, far too high. The methods' agreement is therefore also counted without it. A value “on a cluster” is a hybrid's on the slab, corrected to the named method on a cluster that is cut from it, and so isn't independent of that hybrid's."], "members": [{"member": "H₂O", "r²SCAN+rVV10": 0.39, "CCSD(T) on a cluster": 0.66, "HSE06-D3(BJ)": 0.61, "rev-vdW-DF2": 0.45, "RPBE": 1.06, "ωB97M-V on a cluster": 0.62}, {"member": "NH₃", "note": "Its own record lists a doubt.", "r²SCAN+rVV10": 0.72, "CCSD(T) on a cluster": 0.9, "HSE06-D3(BJ)": 0.88, "rev-vdW-DF2": 0.73, "RPBE": 1.49, "ωB97M-V on a cluster": 0.89}], "agreement": {"margin": 0.03, "all methods but CCSD(T) on a cluster and RPBE and ωB97M-V on a cluster": {"on_each_member's_sign": {"agree": 2, "disagree": 0}, "on_each_pair's_order": {"agree": 1, "disagree": 0}}, "all methods": {"on_each_member's_sign": {"agree": 2, "disagree": 0}, "on_each_pair's_order": {"agree": 1, "disagree": 0}}, "HSE06-D3(BJ) against r²SCAN+rVV10": {"on_each_member's_sign": {"agree": 2, "disagree": 0}, "on_each_pair's_order": {"agree": 1, "disagree": 0}, "mean_difference": 0.19, "mean_absolute_difference_as_percent_of_the_mean_size": 34.2, "mean_absolute_difference_in_changes_between_members_as_percent_of_their_mean_size": 18.2}, "rev-vdW-DF2 against r²SCAN+rVV10": {"on_each_member's_sign": {"agree": 2, "disagree": 0}, "on_each_pair's_order": {"agree": 1, "disagree": 0}, "mean_difference": 0.035, "mean_absolute_difference_as_percent_of_the_mean_size": 6.3, "mean_absolute_difference_in_changes_between_members_as_percent_of_their_mean_size": 15.2}, "CCSD(T) on a cluster against r²SCAN+rVV10": {"on_each_member's_sign": {"agree": 2, "disagree": 0}, "on_each_pair's_order": {"agree": 1, "disagree": 0}, "mean_difference": 0.225, "mean_absolute_difference_as_percent_of_the_mean_size": 40.5, "mean_absolute_difference_in_changes_between_members_as_percent_of_their_mean_size": 27.3}, "RPBE against r²SCAN+rVV10": {"on_each_member's_sign": {"agree": 2, "disagree": 0}, "on_each_pair's_order": {"agree": 1, "disagree": 0}, "mean_difference": 0.72, "mean_absolute_difference_as_percent_of_the_mean_size": 129.7, "mean_absolute_difference_in_changes_between_members_as_percent_of_their_mean_size": 30.3}, "ωB97M-V on a cluster against r²SCAN+rVV10": {"on_each_member's_sign": {"agree": 2, "disagree": 0}, "on_each_pair's_order": {"agree": 1, "disagree": 0}, "mean_difference": 0.2, "mean_absolute_difference_as_percent_of_the_mean_size": 36.0, "mean_absolute_difference_in_changes_between_members_as_percent_of_their_mean_size": 18.2}}}, {"quantity": "the adsorption energy, in eV", "methods_and_checks": ["Plane-wave PAW DFT on slabs in VASP 6.6.1, with no zero-point terms. A learned potential proposed the structures, r²SCAN+rVV10 converged them, and any other method is a single point on those. This sort of step missed our check against measurements. Against 4 measured apparent activation energies, of silanes with silica's OH and of water with Al–CH₃, with zero-point terms added, r²SCAN+rVV10 was off by 0.27 eV on average (31% of their mean size), and too low in 2. On the same structures the error was 0.26 eV (30%) in HSE06-D3(BJ), 0.28 eV (33%) in rev-vdW-DF2, 0.48 eV (56%) in RPBE. Of 5 differences over 0.3 eV between those cases, r²SCAN+rVV10 had the right sign in 3, and was off by 0.45 eV (55%) on average. One reference was measured in supercritical CO₂, and one is our slope through two measured rates. No barrier of a metal precursor, or on a nitride, was checked. As a rough test of energies, one molecule's ligand exchanges in r²SCAN+rVV10 released this share of a whole cycle's measured heat, which includes the film's condensation: 72% for Al₂O₃. These checks, and any counts of repeated searches, are from calculations in our DFT code, another code. On our DFT code's structures for 81 cases, VASP's barriers and energies differed from that code's by a mean 0.016 eV in r²SCAN+rVV10 (1.4% of their mean size), by 0.009 eV or less in HSE06-D3(BJ) and RPBE (under 1%), and by 0.031 eV in rev-vdW-DF2 (3%). In the 38 quickest of 64 cases that were repeated whole, r²SCAN+rVV10's values differed by a median 0.013 eV (1%). But three of those searches ended with another path or site, and had values up to fourfold, or 1.5 eV, apart. RPBE has no dispersion term, so can put a state that dispersion binds, as it does a large adsorbed molecule, far too high. The methods' agreement is therefore also counted without it. A value “on a cluster” is a hybrid's on the slab, corrected to the named method on a cluster that is cut from it, and so isn't independent of that hybrid's."], "members": [{"member": "H₂O", "r²SCAN+rVV10": -0.73, "CCSD(T) on a cluster": -0.67, "HSE06-D3(BJ)": -0.7, "rev-vdW-DF2": -0.67, "RPBE": -0.33, "ωB97M-V on a cluster": -0.67}, {"member": "NH₃", "note": "Its own record lists a doubt.", "r²SCAN+rVV10": -0.69, "CCSD(T) on a cluster": -0.59, "HSE06-D3(BJ)": -0.66, "rev-vdW-DF2": -0.65, "RPBE": -0.31, "ωB97M-V on a cluster": -0.6}], "agreement": {"margin": 0.03, "all methods but CCSD(T) on a cluster and RPBE and ωB97M-V on a cluster": {"on_each_member's_sign": {"agree": 2, "disagree": 0}, "on_each_pair's_order": {"agree": 0, "disagree": 0, "too_close_to_tell": 1}}, "all methods": {"on_each_member's_sign": {"agree": 2, "disagree": 0}, "on_each_pair's_order": {"agree": 0, "disagree": 0, "too_close_to_tell": 1}}, "HSE06-D3(BJ) against r²SCAN+rVV10": {"on_each_member's_sign": {"agree": 2, "disagree": 0}, "on_each_pair's_order": {"agree": 1, "disagree": 0}, "mean_difference": 0.03, "mean_absolute_difference_as_percent_of_the_mean_size": 4.2, "mean_absolute_difference_in_changes_between_members_as_percent_of_their_mean_size": 0.0}, "rev-vdW-DF2 against r²SCAN+rVV10": {"on_each_member's_sign": {"agree": 2, "disagree": 0}, "on_each_pair's_order": {"agree": 0, "disagree": 0, "too_close_to_tell": 1}, "mean_difference": 0.05, "mean_absolute_difference_as_percent_of_the_mean_size": 7.0, "mean_absolute_difference_in_changes_between_members_as_percent_of_their_mean_size": 50.0}, "CCSD(T) on a cluster against r²SCAN+rVV10": {"on_each_member's_sign": {"agree": 2, "disagree": 0}, "on_each_pair's_order": {"agree": 1, "disagree": 0}, "mean_difference": 0.08, "mean_absolute_difference_as_percent_of_the_mean_size": 11.3, "mean_absolute_difference_in_changes_between_members_as_percent_of_their_mean_size": 100.0}, "RPBE against r²SCAN+rVV10": {"on_each_member's_sign": {"agree": 2, "disagree": 0}, "on_each_pair's_order": {"agree": 0, "disagree": 0, "too_close_to_tell": 1}, "mean_difference": 0.39, "mean_absolute_difference_as_percent_of_the_mean_size": 54.9, "mean_absolute_difference_in_changes_between_members_as_percent_of_their_mean_size": 50.0}, "ωB97M-V on a cluster against r²SCAN+rVV10": {"on_each_member's_sign": {"agree": 2, "disagree": 0}, "on_each_pair's_order": {"agree": 1, "disagree": 0}, "mean_difference": 0.075, "mean_absolute_difference_as_percent_of_the_mean_size": 10.6, "mean_absolute_difference_in_changes_between_members_as_percent_of_their_mean_size": 75.0}}}, {"quantity": "the reaction energy, in eV", "methods_and_checks": ["Plane-wave PAW DFT on slabs in VASP 6.6.1, with no zero-point terms. A learned potential proposed the structures, r²SCAN+rVV10 converged them, and any other method is a single point on those. This sort of step missed our check against measurements. Against 4 measured apparent activation energies, of silanes with silica's OH and of water with Al–CH₃, with zero-point terms added, r²SCAN+rVV10 was off by 0.27 eV on average (31% of their mean size), and too low in 2. On the same structures the error was 0.26 eV (30%) in HSE06-D3(BJ), 0.28 eV (33%) in rev-vdW-DF2, 0.48 eV (56%) in RPBE. Of 5 differences over 0.3 eV between those cases, r²SCAN+rVV10 had the right sign in 3, and was off by 0.45 eV (55%) on average. One reference was measured in supercritical CO₂, and one is our slope through two measured rates. No barrier of a metal precursor, or on a nitride, was checked. As a rough test of energies, one molecule's ligand exchanges in r²SCAN+rVV10 released this share of a whole cycle's measured heat, which includes the film's condensation: 72% for Al₂O₃. These checks, and any counts of repeated searches, are from calculations in our DFT code, another code. On our DFT code's structures for 81 cases, VASP's barriers and energies differed from that code's by a mean 0.016 eV in r²SCAN+rVV10 (1.4% of their mean size), by 0.009 eV or less in HSE06-D3(BJ) and RPBE (under 1%), and by 0.031 eV in rev-vdW-DF2 (3%). In the 38 quickest of 64 cases that were repeated whole, r²SCAN+rVV10's values differed by a median 0.013 eV (1%). But three of those searches ended with another path or site, and had values up to fourfold, or 1.5 eV, apart. RPBE has no dispersion term, so can put a state that dispersion binds, as it does a large adsorbed molecule, far too high. The methods' agreement is therefore also counted without it. A value “on a cluster” is a hybrid's on the slab, corrected to the named method on a cluster that is cut from it, and so isn't independent of that hybrid's."], "members": [{"member": "H₂O", "r²SCAN+rVV10": -0.63, "HSE06-D3(BJ)": -0.58, "rev-vdW-DF2": -0.53, "RPBE": -1.08}, {"member": "NH₃", "note": "Its own record lists a doubt.", "r²SCAN+rVV10": -0.15, "HSE06-D3(BJ)": -0.16, "rev-vdW-DF2": -0.12, "RPBE": -0.59}], "agreement": {"margin": 0.03, "all methods but RPBE": {"on_each_member's_sign": {"agree": 2, "disagree": 0}, "on_each_pair's_order": {"agree": 1, "disagree": 0}}, "all methods": {"on_each_member's_sign": {"agree": 2, "disagree": 0}, "on_each_pair's_order": {"agree": 1, "disagree": 0}}, "HSE06-D3(BJ) against r²SCAN+rVV10": {"on_each_member's_sign": {"agree": 2, "disagree": 0}, "on_each_pair's_order": {"agree": 1, "disagree": 0}, "mean_difference": 0.02, "mean_absolute_difference_as_percent_of_the_mean_size": 7.7, "mean_absolute_difference_in_changes_between_members_as_percent_of_their_mean_size": 12.5}, "rev-vdW-DF2 against r²SCAN+rVV10": {"on_each_member's_sign": {"agree": 2, "disagree": 0}, "on_each_pair's_order": {"agree": 1, "disagree": 0}, "mean_difference": 0.065, "mean_absolute_difference_as_percent_of_the_mean_size": 16.7, "mean_absolute_difference_in_changes_between_members_as_percent_of_their_mean_size": 14.6}, "RPBE against r²SCAN+rVV10": {"on_each_member's_sign": {"agree": 2, "disagree": 0}, "on_each_pair's_order": {"agree": 1, "disagree": 0}, "mean_difference": -0.445, "mean_absolute_difference_as_percent_of_the_mean_size": 114.1, "mean_absolute_difference_in_changes_between_members_as_percent_of_their_mean_size": 2.1}}}]}